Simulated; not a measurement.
{"formula": "VS4At", "space_group": "P-1", "property": "electric field gradients and quadrupole couplings", "method": {"name": "r²SCAN+rVV10", "program": "dft", "known_error": "In our tests on 74 crystals, none a known magnet or with a U, 83 quadrupole couplings lay typically 10% from the measured ones, but small ones can be far off, and in four salts with nearly degenerate d orbitals Fe's Mössbauer splittings were mostly 1.6 to 3 times too large."}, "notes": ["The gradients are for atoms at rest. Vzz is the tensor's principal value of largest size. A coupling is the size of eQVzz/h, for the isotope's tabulated quadrupole moment Q (Stone, IAEA, INDC(NDS)-0833, 2021). A site's number counts its element's sites in the structure's order.", "Spin–orbit coupling is left out, which can move the gradients at and beside At. In our tests it moved some heavy elements' by next to nothing, and Bi's in Bi₂Se₃ by over half.", "We haven't compared a gradient at At with measurement, so the known error doesn't cover it.", "The gradients are those of the magnetic state, whose order, uneven filling of the orbitals or slight distortion can give a site a gradient or an asymmetry that the structure's symmetry forbids. Where it makes a site's atoms differ, the largest is given. An NQR line leaves out the hyperfine field of that order, which would split it.", "The remaining notes are on the crystal's structure and ground state.", "Nearly all the compounds of At from which the hull is built are copies of like elements' compounds, so a missing competing phase is likelier than usual.", "Spin–orbit coupling, left out unless a result names it, is strong in At. In our r²SCAN tests it raised four astatides' formation energies by 0.2 eV per At atom, lowered KAtF₄'s by as much, and narrowed the astatides' gaps by up to 0.9 eV.", "Without a U, r²SCAN+rVV10 can turn an insulating sulfide or selenide with moments into a metal, as r²SCAN did GaV₄S₈ in our tests, though most such metals had no gap in HSE06 either.", "r²SCAN+rVV10 can give a metal moments that are too large, or that the real one lacks, and can choose the wrong order."], "caution": "Some of these results are doubtful; see the notes after them.", "values": {"sites": {"V": {"Vzz_1e21_V_per_m2": -0.95, "asymmetry": 0.49, "Vzz_axis": "along a", "isotope": "51V", "quadrupole_coupling_size_MHz": 1.2, "highest_NQR_line_MHz": 0.251}, "S1": {"Vzz_1e21_V_per_m2": 17.8, "asymmetry": 0.1, "isotope": "33S", "quadrupole_coupling_size_MHz": 29.9, "highest_NQR_line_MHz": 15.0}, "S2": {"Vzz_1e21_V_per_m2": 19.3, "asymmetry": 0.09, "isotope": "33S", "quadrupole_coupling_size_MHz": 32.5, "highest_NQR_line_MHz": 16.3}, "S3": {"Vzz_1e21_V_per_m2": 19.4, "asymmetry": 0.08, "isotope": "33S", "quadrupole_coupling_size_MHz": 32.5, "highest_NQR_line_MHz": 16.3}, "S4": {"Vzz_1e21_V_per_m2": 18.0, "asymmetry": 0.1, "isotope": "33S", "quadrupole_coupling_size_MHz": 30.2, "highest_NQR_line_MHz": 15.1}, "At": {"Vzz_1e21_V_per_m2": 201, "asymmetry": 0.14}}}, "structure": {"cell": {"a": 6.1, "b": 6.782, "c": 8.003, "alpha": 97.91, "beta": 102.39, "gamma": 100.49}, "sites": [["V", "2i", 0.2505, 0.0005, 0.4994], ["S", "2i", 0.0153, 0.8358, 0.6682], ["S", "2i", 0.0828, 0.2831, 0.591], ["S", "2i", 0.423, 0.9625, 0.2529], ["S", "2i", 0.475, 0.7589, 0.5877], ["At", "2i", 0.2515, 0.4624, 0.0314]], "relaxed_in": "r²SCAN+rVV10", "starting_structure": "a guess, made by putting other elements into another crystal's structure, with its cell estimated from like compounds, by learned potentials and a fit to DFT's volumes"}, "ground_state": {"method": "r²SCAN+rVV10", "program": "dft", "energy_above_hull_meV_per_atom": 24, "magnetic_order": "antiferromagnetic"}, "notes_on_the_results": {"notes": ["At V, a coarser mesh of k-points changes the gradient by 11%.", "By Löwdin's projections, V's d orbitals hold 3.85 electrons, and dxy + dx²−y² − (dxz + dyz)/2 − dz² is −0.05, with z along the axis of Vzz. These counts move charge from anions to cations, so they compare only between sites with like neighbours, and to about 0.03 electron. A positive imbalance makes Vzz more positive, but uneven p orbitals, which aren't counted, often outweigh it.", "At S1, S2, S3, S4 and At, a coarser mesh of k-points may change the gradient by up to a quarter, or by 0.04 × 10²¹ V/m² where it is small.", "The remaining notes are on the crystal's structure and ground state.", "Spin–orbit coupling takes the ground state's density of states at the Fermi level from 0.23 to 0.18 per eV per atom."]}, "run_times": {"this_property": ["r²SCAN+rVV10 single point with electric field gradients, 2 runs (12 atoms, spin-polarised): 3.9 min (288 k-points) and 6.6 min (672 k-points) on 16 vCPUs (Intel Xeon).", "r²SCAN+rVV10 single point (12 atoms, 320 k-points, spin-polarised): 4.8 min on 16 vCPUs (Intel Xeon).", "Together these used 4.1 vCPU-hours."]}}